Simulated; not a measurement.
{"formula": "C15H11Br2N3Zn", "space_group": "C2/c", "property": "relaxed structure and formation energy", "method": {"name": "r²SCAN+rVV10", "program": "dft", "known_error": "On molecular and organic crystals with hydrogen in our tests, none with a Hubbard U, it put 14 formation energies 0.1 eV per atom below their measured enthalpies, and made volumes 5% too small, on average. Its competing phases and elements may have used any of our builds. Put on one zero, their energies agreed within 0.13 meV per atom in nine of ten, but about one magnetic run in fifty ended in another state."}, "notes": ["The hull is built from a list of measured and predicted phases of these elements, in the same method. Most of those were relaxed by a learned potential and then loosely by DFT, which in a few left the potential's cell as it was.", "The formation energy leaves out zero-point energy, which matters with so much hydrogen.", "The cohesive energy is relative to free atoms, and not to free molecules.", "An organic compound can lie far above the hull and still keep, since its bonds change only over high barriers.", "The groups are judged by their atoms' distances, and leave out bonds to metals.", "A label such as C1 counts that element's sites, in the structure's order.", "The formation energy is relative to hcp Zn, graphite, N₂ molecules, H₂ molecules and solid Br₂.", "Our list of phases has no other structure of this formula, so none was compared.", "In a crystal of molecules, the gap in r²SCAN+rVV10 was typically 35 to 45% narrower than by G₀W₀ in our tests."], "values": {"formation_energy_eV_per_atom": -0.102, "energy_above_hull_meV_per_atom": 194, "cohesive_energy_eV_per_atom": 5.11, "band_gap_eV": 2.74, "gap_is_direct": false, "least_direct_gap_eV": 2.8, "density_g_per_cm3": 2.16, "volume_Å3_per_atom": 11.02, "magnetic_order": "none", "covalent_groups_of_non_metals_per_formula_unit": {"C15H11N3": 1}, "dimensions_of_bonding": 0, "is_polar": false, "nearest_neighbours_Å": {"C–H": 1.08, "C–N": 1.33, "Zn–N": 2.09, "Zn–Br": 2.42}, "neighbours": {"Zn": "3 N (1 at 2.09 and 2 at 2.16 Å) and 2 Br at 2.42 Å", "C1, C3, C6, C7 and C8": "1 H at 1.08 to 1.09 Å and 2 C at 1.39 Å (C–C–C 118 to 120°)", "C2 and C4": "1 N at 1.34 Å and 2 C at 1.39 to 1.48 Å", "C5": "1 H at 1.09 Å, 1 N at 1.33 Å and 1 C at 1.39 Å (N–C–C 122°)", "N1 and N2": "2 C at 1.33 to 1.34 Å (120 to 121° apart) and 1 Zn at 2.09 to 2.16 Å", "H1, H2, H3, H4, H5 and H6": "1 C at 1.08 to 1.09 Å", "Br": "1 Zn at 2.42 Å"}, "lowest_mixture_of_other_formulas": [{"formula": "C", "share_of_atoms": 0.453}, {"formula": "Zn(NH3)2(NH2)Br", "space_group": "P2_1/c", "share_of_atoms": 0.203, "formation_energy_eV_per_atom": -0.527, "structure_is_from": "OQMD"}, {"formula": "Zn(NH3)2Br2", "space_group": "Pnma", "share_of_atoms": 0.172, "formation_energy_eV_per_atom": -0.655, "structure_is_by_analogy": true}, {"formula": "NH4Br", "space_group": "P-43m", "share_of_atoms": 0.094, "formation_energy_eV_per_atom": -0.6, "structure_is_from": "the Materials Project"}, {"formula": "CH4", "space_group": "I-43m", "share_of_atoms": 0.078, "formation_energy_eV_per_atom": -0.258, "structure_is_from": "the Materials Project"}], "energy_above_that_mixture_meV_per_atom": 194}, "structure": {"cell": {"a": 16.802, "b": 9.272, "c": 11.391, "beta": 127.37}, "sites": [["Zn", "4e", 0, 0.2416, 0.25], ["C", "4e", 0, 0.7212, 0.25], ["C", "8f", 0.0495, 0.0539, 0.7101], ["C", "8f", 0.0499, 0.2041, 0.7065], ["C", "8f", 0.1017, 0.0405, 0.1721], ["C", "8f", 0.1349, 0.2763, 0.1497], ["C", "8f", 0.158, 0.0117, 0.629], ["C", "8f", 0.1934, 0.2327, 0.1077], ["C", "8f", 0.2054, 0.0863, 0.0979], ["N", "4e", 0, 0.0165, 0.25], ["N", "8f", 0.0909, 0.1826, 0.1819], ["H", "4e", 0, 0.6044, 0.25], ["H", "8f", 0.0869, 0.2619, 0.6693], ["H", "8f", 0.1218, 0.3897, 0.1561], ["H", "8f", 0.164, 0.1264, 0.6174], ["H", "8f", 0.2272, 0.3137, 0.0822], ["H", "8f", 0.2508, 0.0464, 0.0665], ["Br", "8f", 0.1234, 0.3822, 0.4665]], "relaxed_in": "r²SCAN+rVV10", "before_relaxation": {"source": "a measured one from the Crystallography Open Database", "space_group": "C2/c", "cell": {"a": 17.097, "b": 9.353, "c": 11.533, "beta": 126.05}, "sites": [["Zn", "4e", 0, 0.245, 0.25], ["C", "4e", 0, 0.7264, 0.25], ["C", "8f", 0.0489, 0.0514, 0.7101], ["C", "8f", 0.0491, 0.1998, 0.707], ["C", "8f", 0.1006, 0.0421, 0.1715], ["C", "8f", 0.1338, 0.2752, 0.1474], ["C", "8f", 0.1561, 0.0102, 0.6289], ["C", "8f", 0.1909, 0.2304, 0.1056], ["C", "8f", 0.2025, 0.0863, 0.097], ["N", "4e", 0, 0.0198, 0.25], ["N", "8f", 0.0898, 0.1835, 0.1805], ["H", "4e", 0, 0.627, 0.25], ["H", "8f", 0.0815, 0.2485, 0.6767], ["H", "8f", 0.1256, 0.3728, 0.1525], ["H", "8f", 0.162, 0.1081, 0.6219], ["H", "8f", 0.221, 0.2967, 0.0838], ["H", "8f", 0.2411, 0.0539, 0.07], ["Br", "8f", 0.1195, 0.3813, 0.4602]]}}, "measured": ["Measured at an unlisted temperature: a = 17.097 Å, b = 9.353 Å, c = 11.533 Å and β = 126.05° (Zhao and Li, Acta Crystallographica E, 2009; COD 2221986). The relaxed volume is 5.4% smaller. In the measured cell, the relaxed fractional coordinates put every atom but H within 0.07 Å of its measured place, and every H within 0.22 Å. A measured place of H is often rough, above all where it was found with X-rays, which hardly see H and put it too near the atom that it is bonded to."], "notes_on_the_results": {"notes": ["DFT reaches this structure both by itself and after a learned potential has taken the relaxation's first steps. No distortion of lower symmetry was looked for, except any that an order of spins or orbitals brings, so the crystal may be unstable against one.", "Its volume ends 5% smaller than in the measured structure from which it began. The calculation leaves out thermal and zero-point expansion.", "The strongest bonds, judged by their lengths, form separate ZnC₁₅N₃H₁₁Br₂ groups, and the shortest contact between those is H–H at 2.33 Å. Between atoms other than H it is C–C at 3.33 Å.", "No moments survive from a start with parallel spins.", "The band gap is indirect, from a point near k = (0, 0.46, 0) to the zone-boundary point k = (1, 0, 0). The least direct gap lies at a point near k = (1, 0.23, 0). Here k is in the reciprocal axes of the conventional cell."]}, "run_times": {"relaxation_and_ground_state": ["The learned potential PET-MAD, first guess at the structure, which DFT may not use (64 atoms): 43 s on 4 vCPUs (AMD EPYC).", "r²SCAN+rVV10 single point, 2 runs (64 atoms, 16 k-points, spin-polarised): 11 to 16 s each on 16 vCPUs.", "r²SCAN+rVV10 relaxation, 4 runs (64 atoms): from 22 s (16 k-points, 12 steps) to 38 s (16 k-points, 6 steps) on 16 vCPUs, summing to 1.8 min.", "r²SCAN+rVV10 single point with band energies, 3 runs (64 atoms, 16 k-points): from 16 s (bands at 11 k-points) to 21 s (bands at 58 k-points) on 16 vCPUs, summing to 56 s.", "Together these used 54 vCPU-minutes."]}}